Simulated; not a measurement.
{"formula": "Ca6Sb2AsP", "space_group": "P2_1/c", "property": "point defect", "of": {"defect": "Sb on As's site"}, "method": {"name": "HSE06 supercell at one k-point, with the atoms held where r²SCAN+rVV10 left them after a search in PBEsol, and corrected for its size", "program": "VASP 6.6.1, with our DFT code for the band gap and the permittivities, and pydefect 0.10.1 for the correction", "known_error": "This sort of defect wasn't checked systematically, but donors' levels deeper than 0.1 eV were 0.3 eV from measured ones on average, and anion vacancies' 0.5 eV; it binds localised holes less deeply than our study in r²SCAN, by up to 2 eV in the widest gaps."}, "notes": ["Charges from +2 to −2 were calculated, in a supercell of 60 atoms whose images lie 10.8 Å apart. There, at one mean-value k-point, away from Γ, VASP relaxed 16 defect structures with PBEsol, and then, with r²SCAN+rVV10, the best at each charge that the defect held. A relaxation stops, often at its first step in the second functional, once it is predicted to gain under 4 meV more in the first or 8 meV in the second, and that gain is counted. One that runs out of steps may have up to 50 meV left. The size correction (after Kumagai and Oba) uses a static permittivity of 16 to 28 by axis.", "An electron that might trap itself beside it wasn't sought. Only the nearest neighbours are listed, so longer bonds may be left out.", "The remaining notes are on the crystal's structure and ground state.", "The gap in r²SCAN+rVV10 is typically 20 to 30% too narrow, by our tests."], "caution": "Some of these results are doubtful; see the notes after them.", "structure": {"cell": {"a": 7.446, "b": 7.862, "c": 12.933, "beta": 125.13}, "sites": [["Ca", "4e", 0.1357, 0.1926, 0.4413], ["Ca", "4e", 0.251, 0.6976, 0.4402], ["Ca", "4e", 0.3712, 0.0525, 0.2526], ["Sb", "4e", 0.2296, 0.0696, 0.7498], ["As", "2a", 0, 0, 0], ["P", "2d", 0.5, 0, 0.5]], "relaxed_in": "r²SCAN+rVV10", "starting_structure": "a calculated one from the Alexandria database"}, "values": {"host_band_gap_eV": 1.69, "stable_charges": [1, 0], "transition_levels": [{"charges": "+1/0", "above_valence_band_eV": 0.0, "below_conduction_band_eV": 1.69}]}, "ground_state": {"method": "r²SCAN+rVV10", "program": "our DFT code", "energy_above_hull_meV_per_atom": 13, "magnetic_order": "none"}, "notes_on_the_results": {"notes": ["VASP then ran HSE06 on four of the defect's structures and on the perfect cell, with the atoms held. Those are the states that were stable in r²SCAN or might become so, and the hybrid hasn't tested any other charge. The valence-band top is the perfect cell's highest level, moved by r²SCAN's step from its k-point to the true top, and the gap of 1.7 eV is HSE06's by our DFT code. These values leave out spin–orbit coupling, which narrows the ground state's gap by 0.07 eV.", "As the Fermi level rises through the gap, the defect's charge goes from +1 to 0. (+1/0) lies 0.00 eV above the valence-band top and 1.69 eV below the conduction-band bottom. No negative state was found to be stable in the gap.", "Counting from the valence-band top, the study from r²SCAN+rVV10's energies, in the same gap, has (+1/0) at 0.13 eV. That study's energy at a charge of +1 isn't plain r²SCAN's, whose self-interaction tends to spread a carrier. The trapped hole's energy is taken from its orbital, as calculated in the same structure without that carrier.", "At a charge of 0, it has 6 Ca at 2.99 Å, where As had 6 Ca at 2.84 to 2.88 Å. At a charge of +1, with one unpaired electron and 78% of the atoms' spin on three Sb, it has 6 Ca at 3.02 to 3.04 Å, where As had 6 Ca at 2.84 to 2.88 Å.", "The level (+1/0) lies so near the valence-band top that the charge +1 may not be stable."]}, "run_times": {"this_property": ["Our DFT code, r²SCAN single point (20 atoms, 18 k-points): 20 s on 4 vCPUs (AMD EPYC).", "Our DFT code, r²SCAN single point (20 atoms, 72 k-points): 15 s on 16 vCPUs (AMD EPYC).", "Our DFT code, r²SCAN single point with band energies (20 atoms, 18 k-points, bands at 53 k-points): 15 s on 16 vCPUs (AMD EPYC).", "Our DFT code, r²SCAN single point with band energies (20 atoms, 18 k-points, bands at 5 k-points): 20 s on 4 vCPUs (AMD EPYC).", "Our DFT code, HSE06 single point (20 atoms, 24 k-points): 3.8 min on 32 vCPUs (AMD EPYC).", "Our DFT code, r²SCAN single point with band energies (20 atoms, 36 k-points, bands at 4 k-points): 11 s on 16 vCPUs (AMD EPYC).", "Our DFT code, r²SCAN DFPT Γ-point phonons, permittivity and Born charges with their ground state (20 atoms, 36 k-points, further k-points of its own for the field's response): 3.1 min on 16 vCPUs (Intel Xeon).", "pydefect, finite-size charge corrections, 22 runs: 2 to 6 s each on 4 vCPUs (AMD EPYC), summing to 68 s.", "Its runs, timed or not, include those on the perfect crystal, and the semilocal search for the defect's structures."]}}